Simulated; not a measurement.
{"formula": "PrVO4", "space_group": "P2_1/c", "property": "effective masses", "method": {"name": "r²SCAN without spin–orbit coupling or phonons, as the bare bands' conductivity masses, averaged over each edge's carriers at 300 K", "program": "Our DFT code and BoltzTraP2 26.3.1"}, "notes": ["A carrier's mass is the harmonic mean over directions.", "The distance to the next band is the least at one k-point, among the states within 0.1 eV of the edge.", "Real 4f levels, which are left out, can lie within the gap, and then take the place of a band edge.", "Coordinates of k are in the reciprocal axes of the conventional cell.", "The remaining notes are on the crystal's structure and ground state.", "A real form can lie above another if it is made at high pressure or temperature. DFT can also misrank two forms, as r²SCAN puts rutile above anatase, and hcp Co above bcc.", "Pr is calculated as trivalent, with its 4f electrons held in the core, so their moment and levels are left out. Its PAW file is pslibrary's, regenerated with an added f projector that was set by agreement with VASP.", "Pr's filled 4f level can really lie above the anions' bands, and narrow the gap greatly.", "The gap in r²SCAN is usually too narrow, unless a real 4f level lies inside it."], "caution": "Some of these results are doubtful; see the notes after them.", "values": {"electron_mass_mₑ": 5.0, "electron_masses_by_direction_mₑ": {"at 4° from the normal to the ab plane": 3.5, "along b": 4.2, "at 4° from a": 13}, "electron_density_of_states_mass_mₑ": 11, "effective_density_of_conduction_states_at_300_K_per_cm3": 9.2e+20, "conduction_bottom_at": "near k = (0.34, 0.34, 0.09)", "distance_to_the_next_conduction_band_eV": 0.0, "hole_mass_mₑ": 4.7, "hole_masses_by_direction_mₑ": {"at 6° from the normal to the bc plane": 3.5, "along b": 3.8, "at 6° from c": 11}, "hole_density_of_states_mass_mₑ": 5.3, "effective_density_of_valence_states_at_300_K_per_cm3": 3.1e+20, "valence_top_at": "zone-boundary point k = (0.5, 0, 0)", "distance_to_the_next_valence_band_eV": 0.0}, "structure": {"cell": {"a": 6.678, "b": 7.239, "c": 8.34, "beta": 125.81}, "sites": [["Pr", "4e", 0.1771, 0.1544, 0.2774], ["V", "4e", 0.3148, 0.6636, 0.1996], ["O", "4e", 0.1141, 0.6546, 0.6129], ["O", "4e", 0.1777, 0.0034, 0.7525], ["O", "4e", 0.3471, 0.6039, 0.0194], ["O", "4e", 0.3878, 0.2185, 0.115]], "relaxed_in": "r²SCAN", "starting_structure": "a calculated one from the Materials Project"}, "ground_state": {"method": "r²SCAN", "program": "our DFT code", "energy_above_hull_meV_per_atom": 22, "magnetic_order_without_4f_moments": "none"}, "notes_on_the_results": {"notes": ["The remaining notes are on the crystal's structure and ground state.", "The crystal lies 22 meV per atom above another structure of this formula, one from the Materials Project in space group I4_1/amd."], "on_the_method": {"known_error": "We have no test on bands as narrow as its electrons' and holes', whose masses depend strongly on the functional, and whose real carriers often hop as small polarons."}}, "run_times": {"this_property": ["Our DFT code, r²SCAN single point with band energies, 6 runs (24 atoms, 36 k-points): from 8 s (bands at 27 k-points) to 33 s (bands at 320 k-points) on 16 vCPUs, summing to 2.1 min.", "Our DFT code, r²SCAN single point with band energies (24 atoms, 36 k-points, bands at 1 k-point): 16 s on 4 vCPUs (AMD EPYC).", "BoltzTraP2, band interpolation and Boltzmann transport (24 atoms, 14 bands, 582 irreducible k-points): 28 s on 4 vCPUs (AMD EPYC).", "Together these used 37 vCPU-minutes."]}}